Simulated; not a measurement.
{"formula": "Sr3Al4", "space_group": "Immm", "property": "electric field gradients and quadrupole couplings", "method": {"name": "r²SCAN", "program": "dft", "known_error": "In our tests on 74 crystals, 83 quadrupole couplings of various elements lay typically 10% from the measured ones, and within 25% four times in five, though small ones can be far off."}, "notes": ["The gradients are for atoms at rest. Vzz is the tensor's principal value of largest size. A coupling is the size of eQVzz/h, for the isotope's tabulated quadrupole moment Q (Stone, IAEA, INDC(NDS)-0833, 2021). A site's number counts its element's sites in the structure's order."], "caution": "Some of these results are doubtful; see the notes after them.", "structure": {"cell": {"a": 4.531, "b": 4.856, "c": 19.995}, "sites": [["Sr", "2a", 0, 0, 0], ["Sr", "4j", 0.5, 0, 0.184], ["Al", "4i", 0, 0, 0.4345], ["Al", "4j", 0.5, 0, 0.3679]], "relaxed_in": "r²SCAN", "starting_structure": "a calculated one from the Alexandria database"}, "values": {"sites": {"Sr1": {"Vzz_1e21_V_per_m2": 0.71, "asymmetry": 0.54, "isotope": "87Sr", "quadrupole_coupling_size_MHz": 5.22, "highest_NQR_line_MHz": 0.849}, "Sr2": {"Vzz_1e21_V_per_m2": -0.54, "asymmetry": 0.92, "isotope": "87Sr", "quadrupole_coupling_size_MHz": 4.0, "highest_NQR_line_MHz": 0.619}, "Al1": {"Vzz_1e21_V_per_m2": 1.58, "asymmetry": 0.76, "Vzz_axis": "along b", "isotope": "27Al", "quadrupole_coupling_size_MHz": 5.61, "highest_NQR_line_MHz": 1.55}, "Al2": {"Vzz_1e21_V_per_m2": 1.85, "asymmetry": 0.96, "Vzz_axis": "along b", "isotope": "27Al", "quadrupole_coupling_size_MHz": 6.56, "highest_NQR_line_MHz": 1.75}}}, "ground_state": {"method": "r²SCAN", "program": "dft", "energy_above_hull_meV_per_atom": 48, "magnetic_order": "none"}, "notes_on_the_results": {"notes": ["By Löwdin's projections, Al1's p orbital along the axis of Vzz holds 0.80 electrons, and the two across it 0.77 each on average; Al2's p orbital along the axis of Vzz holds 0.80 electrons, and the two across it 0.83 each on average. These counts move charge from anions to cations, so they compare only between sites with like neighbours, and to about 0.03 electron. In our tests an imbalance of under 0.2 electron followed the gradient poorly.", "At Sr1 and Sr2, a coarser mesh of k-points may change the gradient by up to a quarter, or by 0.04 × 10²¹ V/m² where it is small.", "Where the asymmetry is near 1, Vzz's sign and axis say little."]}, "run_times": {"this_property": ["r²SCAN single point with electric field gradients, 2 runs (7 atoms): 7 s (1,125 k-points) and 10 s (1,944 k-points) on 16 vCPUs (AMD EPYC).", "r²SCAN single point (7 atoms, 432 k-points): 15 s on 4 vCPUs (AMD EPYC).", "Together these used 5.5 vCPU-minutes."]}}